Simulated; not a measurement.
{"formula": "YRuB2", "space_group": "Pnma", "property": "barrier to an atom's migration", "of": {"atom": "B", "mechanism": "vacancy", "path": "the easiest"}, "method": {"name": "r²SCAN in a supercell, on paths from nudged elastic bands in the learned potential PET-MAD", "program": "The DFT code, with UPET 0.3.1 and ASE 3.30 for the paths", "known_error": "For vacancies in eight pure metals in our tests, plain r²SCAN missed measured barriers by 0.12 eV on average."}, "notes": ["The barrier is the least energy, above the lowest form of one isolated vacancy, at which the hops that were found join into an endless path. The energy to make the vacancy, its binding to other defects, and zero-point motion are left out.", "The supercell has 64 atoms and repeats every 10.2 Å, with the crystal's lattice held. The vacancy is neutral, since the crystal is a metal.", "The potential's own figures and the size corrections come from structures that the learned potential PET-MAD relaxed and DFT didn't. The potential was trained on r²SCAN.", "Each energy has its own size correction, for the strain between the defect and its periodic copies, which the potential finds in a cell of 256 atoms.", "The limiting hop is that of DFT's path, and needn't be the one that sets the potential's own barrier.", "The search follows a limited number of forms and hops, and can miss a lower path.", "Fixed settings of the search for hops, unless a run says otherwise: BFGS relaxes the defect's forms to 0.015 eV/Å or for 150 steps, whichever comes first. Each hop is first relaxed halfway along, in up to 5 of the roomiest ways past the atoms in between. Only hops that may bear on a barrier, and a few more, get a band, by one of those ways. Another way gets one only if its middle lies below that band's top, so a lower way can be missed. A band starts with 5 to 9 images between its ends, and has springs of 1 eV/Å² and the improved tangent. FIRE moves it to 0.3 eV/Å or for 25 steps, and then, with its top image climbing and looser limits for the others, to 0.04 eV/Å or for 80 steps. A band that passes a resting place is split there. A top image that hasn't settled is then moved on its own, by BFGS. A hop is given up if its ends relax to other places, if over 0.12 eV/Å is left on its top image, or if an atom jumps over 2.2 Å between images. In a larger cell BFGS relaxes each form and saddle to 0.01 eV/Å or for 110 steps, with a saddle kept from moving along its unstable mode, or along its band if none is found. It counts as lost there if its fastest atom's distance to one of its 4 nearest neighbours changes by over 0.3 Å. Any band still running 120 minutes into the search is stopped, and so is any relaxation at 180 minutes.", "Fixed settings of the denser bands in PET-MAD: up to 12 hops that still have no saddle, and may decide the easiest path or the barrier that was asked for, get such bands from two starts, and keep the lower. Those have 7 to 35 images between their ends, whatever number the run has set, and springs of 5 eV/Å². FIRE moves them whole for up to 250 steps, and only then do their top images climb, by BFGS. They are given up 220 minutes into the search, and in this potential the search's other two limits on time are 180 minutes longer than usual.", "Fixed settings of DFT's correction of a hop: it takes up to 10 quasi-Newton steps, which start from the potential's force constants and move no atom over 0.2 Å. They end once the next is predicted to change the energy by under 0.02 eV, or 0.06 after the last that is allowed, and that change is added. A saddle whose first forces reach 0.15 eV/Å (rms) is also tested by a step off it, if any step is left."], "structure": {"cell": {"a": 5.9, "b": 5.308, "c": 6.353}, "sites": [["Y", "4c", 0.0106, 0.25, 0.1635], ["Ru", "4c", 0.1814, 0.25, 0.682], ["B", "8d", 0.1304, 0.5847, 0.4608]], "relaxed_in": "r²SCAN", "starting_structure": "a calculated one from the Materials Project"}, "values": {"barrier_eV": 1.07, "path_crosses_the_crystal": "along b", "hops_calculated_in_DFT": [{"between": "two B sites", "length_Å": 1.85, "saddle_above_the_lowest_form_eV": 0.88}, {"between": "two B sites", "length_Å": 1.75, "direction": "along b", "saddle_above_the_lowest_form_eV": 1.07}], "neighbours_of_the_moving_atom": {"at_the_limiting_saddle": "2 Ru at 2.03 to 2.11 Å and 2 B at 2.44 Å", "nearest_other_atom_there": "Y at 2.63 Å", "nearest_Ru_there_had_they_not_moved": "1.92 to 2.00 Å", "nearest_Ru_when_it_is_on_its_lattice_site": "3 at 2.23 to 2.29 Å"}, "size_correction_in_the_barrier_eV": -0.01, "by_the_learned_potential_alone": {"barrier_eV": 1.13, "energies_along_the_limiting_hop_without_size_correction_eV": [0.01, 0.27, 0.78, 1.03, 0.81, 0.3, 0.01], "limiting_hop_bows_by_Å": 0.0}}, "ground_state": {"method": "r²SCAN", "program": "dft", "energy_above_hull_meV_per_atom": 2, "magnetic_order": "none"}, "notes_on_the_results": {"notes": ["On the potential's vacancy and saddle, r²SCAN found forces of 0.14 eV/Å (rms). Relaxing them in r²SCAN moved atoms by up to 0.04 Å. That took 1 step for the vacancy and 1 step for the saddle.", "Of 12 candidate hops, the potential has a finished band for 9. With no correction for the cell's size, it has the limiting hop's top at 1.03 eV. The lowest hops that this calculation left to the potential are one of 3.55 Å along b, with its top at 3.94 eV; one of 4.35 Å, at 3.97 eV; one of 4.37 Å along ⟨122⟩, at 4.10 eV. Those with no finished band include one of 4.37 Å along ⟨122⟩, whose roughly relaxed middle lies at 4.12 eV.", "No barrier is given for all three directions, since DFT didn't settle the saddle in 10 steps from the learned potential's structure.", "In the supercell the potential has 1.15 eV for the saddle that limits its own easiest path, and on the same structures, with no atom moved, a second potential, PET-OMat, has 1.01 eV."]}, "run_times": {"this_property": ["The learned potential PET-MAD, relaxations and nudged elastic bands for a vacancy's hops, then single points of the smaller cell in PET-OMat (63 atoms, at least 9 paths, minima and saddles relaxed again with 255 atoms): 46 min on 16 vCPUs (Intel Xeon).", "The learned potential PET-MAD, finite-difference Hessian to precondition DFT's steps, 3 runs (63 atoms): 58 to 60 s each on 4 vCPUs (AMD EPYC), summing to 3.0 min.", "r²SCAN single point, 7 runs (63 atoms, 72 k-points): 82 s to 2.3 min each on 16 vCPUs (Intel Xeon), summing to 13 min.", "Together these used 16 vCPU-hours."]}}